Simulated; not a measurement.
{"formula": "FePd4Cu3", "space_group": "C2/m", "property": "electric field gradients and quadrupole couplings", "method": {"name": "r²SCAN", "program": "our DFT code", "known_error": "In our tests on 74 crystals, none a known magnet or with a U, 83 quadrupole couplings lay typically 10% from the measured ones, but small ones can be far off, and in four salts with nearly degenerate d orbitals Fe's Mössbauer splittings were mostly 1.6 to 3 times too large."}, "notes": ["The gradients are for atoms at rest. Vzz is the tensor's principal value of largest size. A coupling is the size of eQVzz/h, for the isotope's tabulated quadrupole moment Q (Stone, IAEA, INDC(NDS)-0833, 2021). A site's number counts its element's sites in the structure's order.", "The gradients are those of the magnetic state, whose order, uneven filling of the orbitals or slight distortion can give a site a gradient or an asymmetry that the structure's symmetry forbids. Where it makes a site's atoms differ, the largest is given. An NQR line leaves out the hyperfine field of that order, which would split it.", "The remaining notes are on the crystal's structure and ground state.", "r²SCAN puts the magnetic metals Cr, Fe and Co too low in energy beside many of their compounds, so one that has been made can seem unstable, most of all where that element is among its competing phases.", "r²SCAN can give a metal moments that are too large, or that the real one lacks, and can choose the wrong order."], "caution": "Some of these results are doubtful; see the notes after them.", "values": {"sites": {"Fe": {"Vzz_1e21_V_per_m2": 4.86, "asymmetry": 0.64}, "Pd1": {"Vzz_1e21_V_per_m2": 4.77, "asymmetry": 0.3, "isotope": "105Pd", "quadrupole_coupling_size_MHz": 76.1, "highest_NQR_line_MHz": 22.5}, "Pd2": {"Vzz_1e21_V_per_m2": 4.73, "asymmetry": 0.24, "isotope": "105Pd", "quadrupole_coupling_size_MHz": 75.5, "highest_NQR_line_MHz": 22.4}, "Cu1": {"Vzz_1e21_V_per_m2": -3.34, "asymmetry": 0.41, "Vzz_axis": "at 37° to its shortest bond (to Pd)", "isotope": "63Cu", "quadrupole_coupling_size_MHz": 17.8, "highest_NQR_line_MHz": 9.13}, "Cu2": {"Vzz_1e21_V_per_m2": -1.92, "asymmetry": 0.04, "Vzz_axis": "at 36° to its shortest bond (to Pd)", "isotope": "63Cu", "quadrupole_coupling_size_MHz": 10.2, "highest_NQR_line_MHz": 5.11}}}, "structure": {"cell": {"a": 17.411, "b": 2.717, "c": 4.748, "beta": 105.28}, "sites": [["Fe", "2a", 0, 0, 0], ["Pd", "4i", 0.1239, 0, 0.7955], ["Pd", "4i", 0.3757, 0, 0.7032], ["Cu", "2d", 0, 0.5, 0.5], ["Cu", "4i", 0.25, 0, 0.2479]], "relaxed_in": "r²SCAN", "starting_structure": "a calculated one from the Alexandria database"}, "ground_state": {"method": "r²SCAN", "program": "our DFT code", "energy_above_hull_meV_per_atom": 96, "magnetic_order": "ferromagnetic"}, "notes_on_the_results": {"notes": ["By Löwdin's projections, Cu1's d orbitals hold 9.77 electrons, and dxy + dx²−y² − (dxz + dyz)/2 − dz² is 0.00, with z along the axis of Vzz; Cu2's d orbitals hold 9.80 electrons, and dxy + dx²−y² − (dxz + dyz)/2 − dz² is +0.02, with z along the axis of Vzz. These counts move charge from anions to cations, so they compare only between sites with like neighbours, and to about 0.03 electron. A positive imbalance makes Vzz more positive, but uneven p orbitals, which aren't counted, often outweigh it.", "The gradient at Pd1 and Pd2 is what is left of large parts that cancel. In our repeats of gradients over 0.3 × 10²¹ V/m² that passed our other checks, our DFT code's and VASP's sizes differed by over a quarter at 3 of 36 sites of Pd and 12 of 55 of Pt.", "At Fe, Pd1 and Pd2, a coarser mesh of k-points may change the gradient by up to a quarter, or by 0.04 × 10²¹ V/m² where it is small.", "The remaining notes are on the crystal's structure and ground state.", "The crystal lies 96 meV per atom above another structure of this formula, one from Alexandria in space group P4/mmm."]}, "run_times": {"this_property": ["Our DFT code, r²SCAN single point with electric field gradients, 2 runs (8 atoms, spin-polarised): 2.9 min (1,875 k-points) and 3.8 min (4,410 k-points) on 16 vCPUs (Intel Xeon).", "Our DFT code, r²SCAN single point (8 atoms, 900 k-points, spin-polarised): 39 s on 16 vCPUs (AMD EPYC).", "Together these used 2.0 vCPU-hours."]}}